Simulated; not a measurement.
{"formula": "Yb(OH)2Cl", "space_group": "P2_1/m", "property": "magnetic ground state among collinear orders", "method": {"name": "r²SCAN+rVV10", "program": "dft", "known_error": "On compounds of Ce, Yb and the actinides in our tests, it told rightly whether a magnet has a net moment or is an antiferromagnet in 29 of 41, and gave moments to 30 of 43 that have no magnetic order."}, "notes": ["The moments are spins alone, and a site's is that within a sphere whose radius is about 0.4 of its atom's shortest bond.", "The values with spin–orbit coupling rest on a further run, with no atom moved and the spins started along c. All the others leave it out.", "r²SCAN binds trivalent Yb too weakly, by about 0.6 eV for each Yb atom beyond its usual error, and divalent YbCl₂ by 0.4, in our tests against measurement. It also puts Yb's filled 4f levels too high, which narrows the gap of a compound of divalent Yb or closes it.", "Beside the open 4f shell of trivalent Ce, Eu or Yb, the gap in r²SCAN+rVV10 usually opens at the 4f levels, and was 4 to 8 times too narrow in our tests on five oxides."], "caution": "Some of these results are doubtful; see the notes after them.", "values": {"magnetic_order": "antiferromagnetic", "kind_of_order_is_decided_in_this_method": true, "net_moment_μB_per_formula_unit": 0.0, "site_moments_μB": {"Yb": [0.94, -0.94]}, "with_spin_orbit": {"sizes_of_spin_moments_μB": {"Yb": 0.86}}, "without_it_on_the_same_k_points": {"sizes_of_spin_moments_μB": {"Yb": 0.94}}, "list_of_orders": [{"order": "spins opposed in none of the Yb–Yb pairs at 3.53 Å, all at 3.77 Å, all at 3.80 Å and none at 5.37 Å", "energy_meV_per_magnetic_atom": -1.6}, {"order": "the ground state's order (spins opposed in none of the Yb–Yb pairs at 3.53 Å, all at 3.77 Å, all at 3.80 Å and all at 5.37 Å)", "energy_meV_per_magnetic_atom": -1.6}, {"order": "spins opposed in none of the Yb–Yb pairs at 3.53 Å, all at 3.77 Å, none at 3.80 Å and none at 5.37 Å", "energy_meV_per_magnetic_atom": -1.5}, {"order": "spins opposed in none of the Yb–Yb pairs at 3.53 Å, all at 3.77 Å, none at 3.80 Å and all at 5.37 Å", "energy_meV_per_magnetic_atom": -1.5}, {"order": "spins opposed in all of the Yb–Yb pairs at 3.53 Å, half at 3.77 Å, half at 3.80 Å and half at 5.37 Å", "energy_meV_per_magnetic_atom": -0.2}, {"order": "parallel spins", "energy_meV_per_magnetic_atom": 0}]}, "structure": {"cell": {"a": 6.097, "b": 3.532, "c": 6.545, "beta": 105.83}, "sites": [["Yb", "2e", 0.2162, 0.25, 0.3903], ["O", "2e", 0.0492, 0.25, 0.6628], ["O", "2e", 0.6062, 0.25, 0.4104], ["H", "2e", 0.1424, 0.25, 0.8087], ["H", "2e", 0.6257, 0.25, 0.2683], ["Cl", "2e", 0.7269, 0.25, 0.925]], "relaxed_in": "r²SCAN+rVV10", "starting_structure": "a measured one from the Crystallography Open Database"}, "ground_state": {"method": "r²SCAN+rVV10", "program": "dft", "energy_above_hull_meV_per_atom": 0}, "notes_on_the_results": {"notes": ["By their coarse meshes of k-points, the list's energies can be several meV off.", "Spins are parallel out to 3.53 Å, and opposed in all of the Yb–Yb pairs at 3.77 Å and in all at 3.80 Å. The spins form alternating (100) layers, 2.5 to 3.3 Å apart.", "This is the lowest state found from 13 collinear starts. The list's distances and energies, per Yb, are from rougher runs with fewer k-points, on the structure relaxed from parallel spins. With the full k-points, and relaxed only where that promised a gain, this state lies 1.3 meV per Yb below parallel spins. Relaxing this order promised next to no gain, so its structure is the one to which the parallel start relaxed. The list leaves out further states, from −0.3 up."]}}